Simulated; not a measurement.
{"formula": "Cr2N", "space_group": "P-31m", "property": "dilute substitutional solute", "of": {"solute": "Al"}, "method": {"name": "r²SCAN supercell, relaxed in a fixed cell and corrected for its strain", "program": "dft", "known_error": "In pure non-magnetic metals, plain r²SCAN missed 22 measured heats of solution by 0.13 eV on average and up to 0.5, 32 changes of volume by 0.6 Å³ and up to 3.8, with transition metals' the worst, and 18 bindings with a vacancy by 0.07 eV and up to 0.2, and all three heats at saturation were 0.3 to 0.7 eV too high; no compound was checked; no magnet was checked in this functional."}, "notes": ["One atom of Al took the place of one of Cr or N in an antiferromagnetic supercell of 72 atoms that repeats every 9.7 Å, and the atoms were relaxed in the fixed cell. Each of four unlike sites was calculated.", "An element's sites are numbered in the order in which the structure lists them.", "The remaining notes are on the crystal's structure and ground state.", "A real form can lie above another if it is made at high pressure or temperature. DFT can also misrank two forms, as r²SCAN puts rutile above anatase, and hcp Co above bcc.", "r²SCAN can give a metal moments that are too large, or that the real one lacks, and can choose the wrong order.", "r²SCAN puts the magnetic metals Cr, Fe and Co too low in energy beside many of their compounds, so this crystal's energy above the hull may be too high."], "caution": "The crystal's structure or ground state is in some doubt; see the notes after the results.", "values": {"replaces": "Cr", "heat_of_solution_from_its_element_eV": 0.11, "chemical_potential_of_the_replaced_atom_for_that_heat_from_its_element_eV": 0.0, "heat_of_solution_at_saturation_eV": 1.65, "change_of_volume_Å3_per_solute_atom": 1.9}, "structure": {"cell": {"a": 4.852, "c": 4.534}, "sites": [["Cr", "6k", 0.3353, 0, 0.2454], ["N", "1a", 0, 0, 0], ["N", "2d", "1/3", "2/3", 0.5]], "relaxed_in": "r²SCAN", "starting_structure": "a measured one from the Crystallography Open Database"}, "ground_state": {"method": "r²SCAN", "program": "dft", "energy_above_hull_meV_per_atom": 138, "magnetic_order": "antiferromagnetic"}, "notes_on_the_results": {"notes": ["Its heat of solution on Cr is 0.11 eV, counted from fcc Al (space group Fm-3m). By these energies the host lies above a mixture of other phases, and so can't grow in equilibrium. The conditions that those would set stand in for its growth, with a chemical potential, counted from the element at 0 K, of 0.00 eV for Cr. The heat would be 0.20 eV on Cr, 3.71 eV on N1 and 4.22 eV on N2. At saturation the heat on Cr is 1.65 eV, with chemical potentials, counted from the elements at 0 K, of −1.54 eV for Al and 0.00 eV for Cr, in equilibrium with solid CrN from the Materials Project and solid AlN from the Materials Project. The higher the heat at saturation, the less dissolves. The host lies 138 meV per atom above its competing phases of other formulas, and is taken as level with them for the chemical potentials, which is a convention: setting them by the host and some of those phases could move a heat by many times that much.", "With the Al on Cr, relaxing moves the nearest atoms: 3 N by 0.01 Å inwards on average. The Al ends 0.14 Å off the site, and as nearest neighbours has 3 N at 1.97 to 2.02 Å. By the cell's stress and the host's bulk modulus, each atom of Al would swell the crystal by 1.9 Å³, or 18% of a mean atom's volume. The Al itself has next to no moment. The cell has a net moment of 1.27 μB.", "On Cr the Al would change the volume by +0.7 Å³, and has 3 N at 1.97 to 2.03 Å. On N1 it would change the volume by +13.2 Å³, ends 0.87 Å off the site, and has 6 Cr at 2.20 to 2.58 Å. On N2 it would change the volume by +15.3 Å³, ends 0.60 Å off the site, and has 6 Cr at 2.25 to 2.45 Å and 2 N at 2.61 Å.", "No site between the atoms was calculated. Each cell was relaxed again after the Al had been pushed 0.3 Å off its place, so that no symmetry could hold it. That lowered the cell's energy by 0.54 eV for the lone Al on N1, and the results above are for that form. A lower form may still have been missed. Zero-point motion and the entropy of vibrations are left out.", "The remaining notes are on the crystal's structure and ground state.", "Another structure of this formula, one built by analogy with a form of Mn₂N, in space group Pbcn, lies 11 meV per atom below the crystal.", "In its magnetic order, a distortion strains the crystal by up to 1.1% and shifts atoms by up to 0.08 Å, which is averaged out in the structure that is given."]}, "run_times": {"this_property": ["Choice of a supercell: 2 s on 16 vCPUs (AMD EPYC).", "r²SCAN single point (18 atoms, 768 k-points, spin-polarised): 31 s on 16 vCPUs (AMD EPYC).", "r²SCAN single point, 7 runs (spin-polarised): from 38 s (18 atoms, 768 k-points) to 12 min (72 atoms, 192 k-points) on 16 vCPUs (AMD EPYC), summing to 39 min.", "r²SCAN relaxation in a fixed cell, 13 runs (72 atoms, 3×3×3 k-mesh, spin-polarised): from 71 s (6 steps) to 5.5 min (9 steps) on 16 vCPUs (AMD EPYC), summing to 41 min.", "Together these used 22 vCPU-hours.", "Its runs, timed or not, include those on the perfect crystal, but not any shared ones behind its elements' energies and its competing phases."]}}